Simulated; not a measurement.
{"formula": "YAgBi2S5", "space_group": "Cmc2_1", "property": "relaxed structure and formation energy", "method": {"name": "r²SCAN+rVV10", "program": "dft", "known_error": "On layered crystals in our tests, it missed measured formation enthalpies by 0.08 eV per atom and volumes by 1.9% on average. Its competing phases and elements may have used one too. Put on one zero, their energies agreed within 0.13 meV per atom in nine of ten, but about one magnetic run in fifty ended in another state."}, "notes": ["A learned potential took the relaxation's first steps, and DFT finished it. No distortion of lower symmetry was looked for, except any that an order of spins or orbitals brings, so the crystal may be unstable against one.", "The values with spin–orbit coupling rest on a further run, with no atom moved. All the others leave it out. In our tests on four compounds of Pb, formation energies lay 0.12 eV per atom below measured enthalpies on average without the coupling, and 0.03 below with it.", "The hull is built from a list of measured and predicted phases of these elements, in the same method. Most of those were relaxed by a learned potential and then loosely by DFT, which in a few left the potential's cell as it was.", "In our tests the cohesive energies of 22 transition metals missed by 0.4 eV per atom on average, and a compound carries its elements' errors in proportion.", "Without spin–orbit coupling, which lowers free atoms of Tl, Pb, Bi and Po, the cohesive energy is too high.", "A label such as Bi1 counts that element's sites, in the structure's order.", "Our list of phases has no other structure of this formula, so none was compared.", "Its two gaps alone don't show whether spin–orbit coupling has inverted the bands.", "r²SCAN+rVV10 puts Cu's and Ag's filled d levels too high, so such a compound's gap is typically 0.6 to 1.1 eV too narrow, and can close.", "With spin–orbit coupling a gap in r²SCAN+rVV10 is usually too narrow, unless the bands are inverted, so it needn't be nearer the real one than the gap without."], "caution": "Some of these results are doubtful; see the notes after them.", "structure": {"cell": {"a": 4.001, "b": 17.246, "c": 12.739}, "sites": [["Ag", "4a", 0, 0.0488, 0], ["Y", "4a", 0, 0.2949, 0.4636], ["Bi", "4a", 0, 0.3635, 0.7813], ["Bi", "4a", 0, 0.3932, 0.1983], ["S", "4a", 0, -0.0064, 0.1751], ["S", "4a", 0, 0.1368, 0.4231], ["S", "4a", 0, 0.1953, 0.1046], ["S", "4a", 0, 0.2141, 0.8092], ["S", "4a", 0, 0.4433, 0.3885]], "relaxed_in": "r²SCAN+rVV10", "before_relaxation": {"source": "a calculated one from the Alexandria database", "space_group": "Cmc2_1", "cell": {"a": 4.026, "b": 18.678, "c": 13.064}, "sites": [["Ag", "4a", 0, 0.0644, 0], ["Y", "4a", 0, 0.2964, 0.4368], ["Bi", "4a", 0, 0.3408, 0.7512], ["Bi", "4a", 0, 0.4103, 0.1933], ["S", "4a", 0, 0.003, 0.1678], ["S", "4a", 0, 0.1516, 0.389], ["S", "4a", 0, 0.1994, 0.0772], ["S", "4a", 0, 0.2034, 0.7846], ["S", "4a", 0, 0.4393, 0.3852]]}}, "values": {"formation_energy_eV_per_atom": -0.888, "energy_above_hull_meV_per_atom": 62, "cohesive_energy_eV_per_atom": 4.0, "band_gap_eV": 0.97, "gap_is_direct": true, "least_direct_gap_eV": 0.97, "density_g_per_cm3": 5.86, "volume_Å3_per_atom": 24.42, "magnetic_order": "none", "formation_energy_with_spin_orbit_eV_per_atom": -0.825, "band_gap_with_spin_orbit_eV": 0.66, "least_direct_gap_with_spin_orbit_eV": 0.66, "dimensions_of_bonding": 2, "is_polar": true, "nearest_neighbours_Å": {"Ag–S": 2.43, "Bi–S": 2.57, "Y–S": 2.69}, "neighbours": {"Ag": "5 S (3 at 2.43 to 2.46, 1 at 2.86 and 1 at 3.35 Å) and 2 Y at 3.39 Å [1 more S at 3.75 Å]", "Y": "6 S at 2.69 to 2.81 Å and 2 Ag at 3.39 Å [YS₆ octahedron, angles 79 to 101°]", "Bi1": "5 S (1 at 2.60, 2 at 2.70 and 2 at 3.18 Å) [2 more S at 3.45 Å]", "Bi2": "5 S (1 at 2.57, 2 at 2.66 and 2 at 3.07 Å) [1 more S at 3.62 Å]", "S1": "1 Ag at 2.43 Å and 2 Bi at 2.66 Å", "S2": "2 Bi at 2.70 Å, 1 Y at 2.78 Å and 1 Ag at 3.35 Å", "S3": "2 Y at 2.69 Å, 1 Ag at 2.86 Å and 2 Bi at 3.18 Å", "S4": "3 Bi (1 at 2.60 and 2 at 3.07 Å) and 2 Y at 2.81 Å", "S5": "2 Ag at 2.46 Å, 1 Bi at 2.57 Å and 1 Y at 2.73 Å"}, "shortest_distances_of_other_pairs_Å": {"Y–Bi": 3.78}, "lowest_mixture_of_other_formulas": [{"formula": "Bi2S3", "space_group": "Pnma", "share_of_atoms": 0.556, "formation_energy_eV_per_atom": -0.454, "structure_is_from": "the Materials Project"}, {"formula": "YAgS2", "space_group": "P-42_1m", "share_of_atoms": 0.444, "formation_energy_eV_per_atom": -1.57, "structure_is_by_analogy": true}], "energy_above_that_mixture_meV_per_atom": 62}, "notes_on_the_results": {"notes": ["The crystal's relaxation moved far from the starting structure.", "Through its 5 S, Ag shares edges with 2 Y, and corners with 2 Ag (Ag–S–Ag 109°), 1 Y and 8 Bi. Through its 6 S, Y shares a face with 1 Bi, edges with 2 Ag, 2 Y and 3 Bi, and corners with 1 Ag and 4 Bi. Through its 5 S, Bi1 shares edges with 3 Y and 2 Bi, and corners with 4 Ag, 2 Y and 2 Bi (Bi–S–Bi 122°). Through its 5 S, Bi2 shares a face with 1 Y, edges with 2 Bi, and corners with 4 Ag, 2 Y and 2 Bi (Bi–S–Bi 122°).", "The strongest bonds, judged by their lengths, form layers, and the shortest contact between those is Bi–S at 3.18 Å. The longer bonds between the layers would make it count as three-dimensional if all were about 0.1 Å shorter, so calling it layered says little about how firmly the layers hold.", "The formation energy is relative to fcc Ag, hcp Y (ferromagnetic in r²SCAN+rVV10, unlike the real metal; the moments lower that metal by about 40 meV per Y atom), rhombohedral Bi and orthorhombic S₈.", "No moments survive from a start with parallel spins.", "The band gap is direct, at Γ."]}, "run_times": {"relaxation_and_ground_state": ["The learned potential PET-MAD, first guess at the structure, which DFT may not use (18 atoms): 15 s on 4 vCPUs (AMD EPYC).", "r²SCAN+rVV10 single point, 2 runs (18 atoms): 17 s (24 k-points) and 27 s (20 k-points, spin-polarised) on 4 vCPUs (AMD EPYC).", "r²SCAN+rVV10 single point (18 atoms, 160 k-points): 23 s on 16 vCPUs (AMD EPYC).", "r²SCAN+rVV10 relaxation, 3 runs (18 atoms): from 16 s (120 k-points, 2 steps) to 28 s (81 k-points, 5 steps) on 16 vCPUs (AMD EPYC), summing to 72 s.", "r²SCAN+rVV10 single point with band energies, 2 runs (18 atoms, 81 k-points): 13 s (bands at 4 k-points) and 34 s (bands at 84 k-points) on 16 vCPUs (AMD EPYC).", "r²SCAN+rVV10+SOC single point with band energies, 2 runs (18 atoms, 24 k-points): 35 s (bands at 10 k-points) and 45 s (with a search for the band edges over many further k-points) on 16 vCPUs (AMD EPYC).", "Together these used 63 vCPU-minutes."]}}